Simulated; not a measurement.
{"formula": "PtAu5", "space_group": "Cmmm", "property": "Mössbauer parameters", "of": {"nucleus": "197Au"}, "method": {"name": "r²SCAN", "program": "dft", "known_error": "Those of linear gold(I) were 11 to 38% too small, and those of square-planar gold(III) up to 1.9 mm/s off, most of all where the measured one is near zero."}, "notes": ["Spin–orbit coupling is left out, which can move the gradients at and beside Pt and Au. In our tests it moved some heavy elements' by next to nothing, and Bi's in Bi₂Se₃ by over half."], "caution": "Some of these results are doubtful; see the notes after them.", "structure": {"cell": {"a": 4.166, "b": 12.036, "c": 4.094}, "sites": [["Pt", "2a", 0, 0, 0], ["Au", "2c", 0.5, 0, 0.5], ["Au", "4i", 0, 0.3342, 0], ["Au", "4j", 0, 0.1645, 0.5]], "relaxed_in": "r²SCAN", "starting_structure": "a calculated one from the Alexandria database"}, "values": {"sites": {"Au1": {"isomer_shift_mm_per_s": null, "quadrupole_splitting_mm_per_s": 0.66, "Vzz_1e21_V_per_m2": 6.18, "asymmetry": 0.08, "Vzz_axis": "along b"}, "Au2": {"isomer_shift_mm_per_s": null, "quadrupole_splitting_mm_per_s": 0.44, "Vzz_1e21_V_per_m2": 4.18, "asymmetry": 0.07, "Vzz_axis": "along c"}, "Au3": {"isomer_shift_mm_per_s": null, "quadrupole_splitting_mm_per_s": 0.38, "Vzz_1e21_V_per_m2": 3.48, "asymmetry": 0.36, "Vzz_axis": "along a"}}}, "ground_state": {"method": "r²SCAN", "program": "dft", "energy_above_hull_meV_per_atom": 13, "magnetic_order": "none"}, "notes_on_the_results": {"notes": ["The parameters are for atoms at rest. Velocities are for the γ ray of 77.3 keV. The splitting has the sign of eQVzz, for the ground level's tabulated quadrupole moment Q of +547 mb (Stone, IAEA, INDC(NDS)-0833, 2021). A site's number counts its element's sites in the structure's order.", "At Au1 the isomer shift comes out as −0.87 mm/s.", "At Au2 the isomer shift comes out as −0.87 mm/s.", "At Au2, a coarser mesh of k-points changes the quadrupole splitting by 0.02 mm/s.", "At Au3 the isomer shift comes out as −0.75 mm/s.", "At Au3, a coarser mesh of k-points changes the quadrupole splitting by 0.02 mm/s.", "By Löwdin's projections in the DFT code, Au1's d orbitals hold 9.74 electrons, and dxy + dx²−y² − (dxz + dyz)/2 − dz² is −0.01, with z along the axis of Vzz; Au2's d orbitals hold 9.76 electrons, and dxy + dx²−y² − (dxz + dyz)/2 − dz² is −0.01, with z along the axis of Vzz; Au3's d orbitals hold 9.76 electrons, and dxy + dx²−y² − (dxz + dyz)/2 − dz² is −0.01, with z along the axis of Vzz. These counts move charge from anions to cations, so they compare only between sites with like neighbours, and to about 0.03 electron. A positive imbalance makes Vzz more positive, but uneven p orbitals, which aren't counted, often outweigh it.", "The isomer shift is against a source in Pt, from the density at the nucleus by a straight line that is fitted to the measured shifts of 12 sites. It misses those by nearly a fifth of their range, so the shift isn't given as a value."]}, "run_times": {"this_property": ["r²SCAN single point with electric field gradients (6 atoms, 3,900 k-points): 3.3 min on 4 vCPUs (Intel Xeon).", "r²SCAN single point with electric field gradients on a coarser k-mesh as a check (6 atoms, 1,920 k-points): 80 s on 4 vCPUs (Intel Xeon).", "r²SCAN single point (6 atoms, 864 k-points): 37 s on 4 vCPUs (AMD EPYC).", "Together these used 21 vCPU-minutes."]}}